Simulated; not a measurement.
{"formula": "Rb2Y2PaS6", "space_group": "C2/m", "property": "electric field gradients and quadrupole couplings", "method": {"name": "r²SCAN+rVV10", "program": "dft", "known_error": "In our tests on 74 crystals, none a known magnet or with a U, 83 quadrupole couplings lay typically 10% from the measured ones, but small ones can be far off, and in four salts with nearly degenerate d orbitals Fe's Mössbauer splittings were mostly 1.6 to 3 times too large."}, "notes": ["The gradients are for atoms at rest. Vzz is the tensor's principal value of largest size. A coupling is the size of eQVzz/h, for the isotope's tabulated quadrupole moment Q (Stone, IAEA, INDC(NDS)-0833, 2021). A site's number counts its element's sites in the structure's order.", "Spin–orbit coupling is left out, which can move the gradients at and beside Pa. In our tests it moved some heavy elements' by next to nothing, and Bi's in Bi₂Se₃ by over half.", "The gradients are those of the magnetic state, whose order, uneven filling of the orbitals or slight distortion can give a site a gradient or an asymmetry that the structure's symmetry forbids. Where it makes a site's atoms differ, the largest is given. An NQR line leaves out the hyperfine field of that order, which would split it.", "The remaining notes are on the crystal's structure and ground state.", "Few compounds of Pa have been made, so a missing competing phase is likelier than usual.", "A partly filled 5f shell has several states in r²SCAN, and a calculation can end in one that is up to 0.1 eV per atom above the lowest, with another gap and another ranking of the magnetic orders.", "r²SCAN puts the filled 5f levels of protactinium too high and the empty ones too low, so the real gap may be much wider than r²SCAN's.", "With spin–orbit coupling a gap in r²SCAN+rVV10 is usually too narrow, so it needn't be nearer the real one than the gap without.", "r²SCAN+rVV10 can choose the wrong magnetic order, or give one to a crystal that really has none."], "caution": "The crystal's structure or ground state is in some doubt; see the notes after the results.", "structure": {"cell": {"a": 6.972, "b": 12.074, "c": 8.094, "beta": 106.84}, "sites": [["Rb", "4g", 0, 0.1681, 0], ["Y", "4h", 0, 0.3338, 0.5], ["Pa", "2c", 0, 0, 0.5], ["S", "4i", 0.267, 0, 0.3101], ["S", "8j", 0.2289, 0.1665, 0.6896]], "relaxed_in": "r²SCAN+rVV10", "starting_structure": "a calculated one from the Alexandria database"}, "values": {"sites": {"Rb": {"Vzz_1e21_V_per_m2": -5.37, "asymmetry": 0.06, "Vzz_axis": "at 44° to its shortest bond (to S)", "isotope": "87Rb", "quadrupole_coupling_size_MHz": 17.3, "highest_NQR_line_MHz": 8.67}, "Y": {"Vzz_1e21_V_per_m2": 2.56, "asymmetry": 0.14}, "Pa": {"Vzz_1e21_V_per_m2": null}, "S1": {"Vzz_1e21_V_per_m2": -1.43, "asymmetry": 0.1, "isotope": "33S", "quadrupole_coupling_size_MHz": 2.41, "highest_NQR_line_MHz": 1.21}, "S2": {"Vzz_1e21_V_per_m2": -0.99, "asymmetry": 0.54, "isotope": "33S", "quadrupole_coupling_size_MHz": 1.66, "highest_NQR_line_MHz": 0.871}}}, "ground_state": {"method": "r²SCAN+rVV10", "program": "dft", "energy_above_hull_meV_per_atom": 12, "magnetic_order": "ferromagnetic", "kind_of_order_is_decided_in_this_method": false}, "notes_on_the_results": {"notes": ["In 10²¹ V/m², Vzz comes out as +14.7 (asymmetry 0.11) at Pa. That isn't given as a value, since the f shell may be partly filled, and this calculation can't be relied on for which of its orbitals are filled.", "The remaining notes are on the crystal's structure and ground state.", "The ground state's moments on protactinium are the spins alone, without the orbital moments that spin–orbit coupling brings. The real moments on protactinium, and their order, may be quite different, or they may vanish.", "The magnetic order is undecided, since the lowest states are too close to rank with confidence."]}, "run_times": {"this_property": ["r²SCAN+rVV10 single point with electric field gradients (11 atoms, 108 k-points, spin-polarised): 28 s on 16 vCPUs (AMD EPYC)."]}}